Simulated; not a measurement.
{"subject": "Diffusion of one Cr adatom on Mo(211)", "series": ["Adatoms on Mo(211), in which the adatom changes", "Cr adatoms on metals' bcc (211) faces, in which the substrate's metal changes"], "substrate": "The cell has Mo₈₄ and one adatom, in 10.89 × 13.34 Å at 90°, and is 23.2 Å high. It was cut from the bcc crystal (a = 3.143 Å in r²SCAN+rVV10), with close-packed rows along x, and its lowest 36 atoms are held. The clean slab was relaxed in each semilocal method, also from one random shake, which found nothing lower by over 0.02 eV. No other reconstruction was tried, whatever the real face does.", "method": {"r²SCAN+rVV10": "Plane-wave PAW in the DFT code, with a cutoff of 510 eV (the middle of a smooth one), 3 × 3 k-points centred on Γ, Gaussian smearing of 0.15 eV extrapolated to zero, and a dipole correction. Spin is collinear, with a free moment. Each site and saddle is converged to 0.03 eV/Å on DFT's own forces, and each saddle's DFT curvature along its path is negative or nearly zero, unless a doubt says otherwise. Forces had an SCF tolerance of 1e-6 eV an atom, which is looser than the default. Each energy had the default, and the program's search for lower electronic states. In a magnetic slab that search keeps the order of the slab's moments.", "PBEsol": "Converged in the same way at its own lattice constant (-0.4%), with a cutoff of 420 eV. r²SCAN+rVV10's points didn't give its barriers, so it had a search of its own, from those paths.", "RPBE": "Converged in the same way at its own lattice constant (+1.0%), with a cutoff of 420 eV. r²SCAN+rVV10's points didn't give its barriers, so it had a search of its own, from those paths.", "search": "The learned potential PET-OMat-S v1.0.0, corrected to this case's 190 r²SCAN+rVV10 points, proposed the structures. From 9 unlike places it found 1 site and traced 2 paths between sites, and 2 exchanges with one surface atom, of which DFT followed the lowest if it came within about 0.6 eV of the hops. Every energy here is DFT's, but which sites a saddle joins, and the stability of each point in other directions, rest on that corrected potential. An exchange that DFT didn't follow can still end far below the adatom's lowest site.", "left_out": "The energies have no zero-point or thermal part, and no spin–orbit coupling. The cell is neutral, and the surface has no defects but those named."}, "known_errors": ["Against 87 measured barriers on flat faces, mostly of metals, r²SCAN+rVV10's median error is 26% (0.08 eV), more often too high than too low, which misses our mark of 20%. Between cases that share an adatom or a substrate and differ by over 0.1 eV, it has the right order in 169 of 186 pairs, with a mean error of 47% of the mean difference. The measurements have errors too, and those of different laboratories sometimes differ severalfold. On the 67 that all three have, the median errors are 25% in r²SCAN+rVV10, 26% in PBEsol and 19% in RPBE.", "Against 26 measured adsorption energies of metal atoms, nearly all on metals, r²SCAN+rVV10's median error is 26% (0.53 eV; always guessing the measured median gives 15%), and it binds too strongly in 21. That misses our mark of 10%.", "A harder search from other starts, begun on another potential, was made for 24 random cases of this sort. It changed none of 31 barriers by over 0.03 eV, and 2 more had a value in only one of the searches. Rearranged structures are only met by chance, and it met one over 0.1 eV below the usual search's lowest in 1 of those cases. In one its lowest site was 1.6 eV (20%) higher.", "In 15 random cases on flat metals, two more layers with a finer k-mesh and more vacuum changed barriers by a mean of 0.01 eV (2% of their mean size) and at most 0.03 eV, and adsorption energies by a mean of 0.04 eV (1% or less of their mean size) and at most 0.14 eV. In 1 case the larger cell gave no barrier. In one more the two cells' lowest sites were unlike structures, 2.8 eV apart.", "In 11 random cases on flat metals, a wider cell changed barriers by a mean of 0.01 eV (3% of their mean size) and at most 0.07 eV, and adsorption energies by a mean of 0.04 eV (1% of their mean size) and at most 0.11 eV. In one more the two cells' lowest sites were unlike structures, 1.1 eV apart."], "meanings": "An adsorption energy is from the clean slab and the free atom, and is negative where the atom binds. A barrier for hopping is the highest saddle on the lowest route that was found from the adatom's lowest site to a copy of it, less that site's energy. A structure counts as rearranged, and not as a site, if an atom of the slab has left its place, or if the adatom lies over 2 Å below where it would touch the slab from above (by covalent radii). In an exchange the adatom takes a surface atom's place, and that atom becomes the adatom. Its barrier also counts from the lowest site.", "doubts": ["Some of these results are doubtful; see the notes after them."], "energies_eV": {"barrier for hopping, in the easiest direction": {"r²SCAN+rVV10": 0.281, "PBEsol": 0.379, "RPBE": 0.299}, "barrier for hopping, in any other direction": {"PBEsol": 1.618, "RPBE": 1.281}, "barrier for exchange with a surface atom": {"PBEsol": 1.176, "RPBE": 1.364}, "adsorption energy": {"r²SCAN+rVV10": -3.391, "PBEsol": -3.831, "RPBE": -2.988}}, "not_found": ["The barrier for hopping in any other direction isn't given in r²SCAN+rVV10, as r²SCAN+rVV10's lowest route runs below the site from which it starts, by 2.03 eV on the corrected potential (though DFT converged no well as deep), so the atom may be trapped on the way. That route's top lies 1.36 eV above the site."], "agreement_between_methods": ["The barrier for hopping spans 0.098 eV among these 3 methods, or 31% of their mean size.", "The adsorption energy spans 0.843 eV among these 3 methods, or 25% of their mean size.", "Of the easiest hop and exchange, the easiest hop is lower in PBEsol and RPBE.", "They agree on the sign of each energy that more than one of them gives."], "rates_per_second": {"about": "At 25, 100, 250 and 400 °C, for crossing one copy of that saddle from the site that its barrier counts from, by transition-state theory with no tunnelling or recrossing. Every method takes r²SCAN+rVV10's prefactors, which treat the adatom alone, on a held slab, as a quantum harmonic oscillator. The prefactors haven't been checked against measurements, and an error of 0.1 eV in a barrier changes a rate 49-fold at 25 °C and 5.6-fold at 400 °C.", "hopping, in the easiest direction": {"prefactor": "2.4e12, 2.4e12, 2.4e12, 2.4e12 (from vibrations of 2.4, 3.7 and 4.7 THz at the site, and 3.6 and 4.9 THz across the saddle)", "r²SCAN+rVV10": "4.3e7, 3.8e8, 4.7e9, 1.9e10", "PBEsol": "9.4e5, 1.8e7, 5.3e8, 3.5e9", "RPBE": "2.1e7, 2.2e8, 3.1e9, 1.4e10", "fastest_over_slowest": "45, 21, 8.8, 5.4"}, "hopping, in any other direction": {"prefactor": "4.8e12, 4.8e12, 4.7e12, 4.7e12 (from vibrations of 2.4, 3.7 and 4.7 THz at the site, and 1.9 and 4.6 THz across the saddle)", "PBEsol": "2.1e-15, 6.7e-10, 1.2e-3, 3.6e0", "RPBE": "1.1e-9, 2.4e-5, 2.2e0, 1.2e3", "fastest_over_slowest": "5.0e5, 3.6e4, 1.8e3, 3.3e2"}, "exchange with a surface atom": {"prefactor": "2.4e12, 2.4e12, 2.4e12, 2.4e12 (assumed to be that for hopping in the easiest direction, so these rates may be tenfold off or more)", "PBEsol": "3.2e-8, 3.1e-4, 1.1e1, 3.7e3", "RPBE": "2.1e-11, 9.1e-7, 1.7e-1, 1.5e2", "fastest_over_slowest": "1.5e3, 3.5e2, 65, 26"}}, "routes_in_r²SCAN+rVV10": {"barrier for hopping, in the easiest direction": "The route runs along the close-packed rows. On the corrected potential the route has 1 move, of 2.7 Å, and advances by (-2.7, 0.0) Å."}, "sites_and_saddles_in_r²SCAN+rVV10": {"lowest site": {"nearest_neighbours_A": "1 Mo at 2.65, 2 Mo at 2.75, 1 Mo at 3.00, 2 Mo at 3.14", "height_over_the_clean_slab's_outermost_atom_A": 1.34, "most_displaced_atom_of_the_slab": "Mo, by 0.06 Å", "adatom's_Bader_charge_e": 0.26, "adatom's_Hirshfeld_moment_muB": 3.99, "cell's_moment_muB": 3.6, "change_in_the_work_function_eV": -0.06, "atoms_around_the_adatom_A": "Cr 0.00 0.00 0.00; Mo 0.95 0.00 -2.47; Mo -0.85 -2.25 -1.33; Mo -0.85 2.26 -1.33; Mo -1.79 0.00 -2.40; Mo 1.83 -2.19 -1.32; Mo 1.83 2.19 -1.32"}, "saddle of the hop in the easiest direction": {"energy_over_the_lowest_site_eV": 0.281, "nearest_neighbours_A": "1 Mo at 2.68, 2 Mo at 2.73", "height_over_the_clean_slab's_outermost_atom_A": 1.46, "most_displaced_atom_of_the_slab": "Mo, by 0.07 Å", "adatom's_Bader_charge_e": 0.3, "adatom's_Hirshfeld_moment_muB": 4.15, "cell's_moment_muB": 3.96, "change_in_the_work_function_eV": -0.09, "adatom's_rough_share_of_the_motion_along_the_path": 0.98, "atoms_around_the_adatom_A": "Cr 0.00 0.00 0.00; Mo -0.53 0.00 -2.62; Mo 0.42 -2.26 -1.47; Mo 0.42 2.26 -1.47; Mo 2.20 0.00 -2.52; Mo -2.24 -2.20 -1.44; Mo -2.24 2.20 -1.44; Mo 3.11 -2.22 -1.44; Mo 3.11 2.22 -1.44; Mo -3.23 0.00 -2.55"}, "saddle of the hop in another direction, whose barrier isn't given": {"energy_over_the_lowest_site_eV": 1.363, "nearest_neighbours_A": "1 Mo at 2.69, 1 Mo at 2.72", "height_over_the_clean_slab's_outermost_atom_A": 2.34, "most_displaced_atom_of_the_slab": "Mo, by 0.05 Å", "adatom's_Bader_charge_e": 0.19, "adatom's_Hirshfeld_moment_muB": 4.69, "cell's_moment_muB": 5.08, "change_in_the_work_function_eV": -0.34, "adatom's_rough_share_of_the_motion_along_the_path": 0.99, "atoms_around_the_adatom_A": "Cr 0.00 0.00 0.00; Mo -1.32 0.00 -2.35; Mo 1.41 0.00 -2.33; Mo 0.45 2.22 -3.44; Mo 0.45 -2.22 -3.44; Mo -4.02 0.00 -2.33; Mo -2.28 2.23 -3.44; Mo -2.28 -2.23 -3.44; Mo 4.08 0.00 -2.33"}}, "in_the_other_searches": {"PBEsol": {"lowest site": {"nearest_neighbours_A": "1 Mo at 2.48, 2 Mo at 2.63, 1 Mo at 2.84", "size_of_the_adatom's_moment_muB": 3.13}, "saddle of the easiest hop": {"nearest_neighbours_A": "1 Mo at 2.55, 1 Mo at 2.64, 1 Mo at 2.65", "size_of_the_adatom's_moment_muB": 3.64}}, "RPBE": {"lowest site": {"nearest_neighbours_A": "1 Mo at 2.62, 2 Mo at 2.75, 1 Mo at 2.98", "size_of_the_adatom's_moment_muB": 3.69}, "saddle of the easiest hop": {"nearest_neighbours_A": "1 Mo at 2.67, 2 Mo at 2.74", "size_of_the_adatom's_moment_muB": 3.98}}}, "clean_surface": {"work_function_eV": {"r²SCAN+rVV10": 4.17, "PBEsol": 4.17, "RPBE": 3.91}, "top_layer's_d_band_centre_from_the_Fermi_level_eV": {"r²SCAN+rVV10": {"Mo": -0.21}}, "largest_Hirshfeld_moment_of_an_atom_muB": {"r²SCAN+rVV10": 0.22, "PBEsol": 0.0, "RPBE": 0.0}}, "free_atom": {"moment_muB": {"r²SCAN+rVV10": 6.0, "PBEsol": 6.0, "RPBE": 6.0}}, "notes_on_the_results": {"doubts": ["The search in r²SCAN+rVV10 ended with a site or path that DFT hadn't converged and that might change a barrier.", "The clean slab is magnetic in r²SCAN+rVV10 (up to 0.22 μB on an atom), but not in PBEsol and RPBE. That magnetism may be an error of the functional, which its values then carry."]}, "run_times": ["r²SCAN+rVV10 relaxation of a bulk metal in the DFT code (1 atoms): 9 s on 8 vCPUs (AMD EPYC).", "r²SCAN+rVV10 relaxation of a clean slab (84 atoms): 2,131 s on 16 vCPUs (AMD EPYC).", "search for sites and paths on the learned potential PET-OMat-S v1.0.0 (85 atoms): 102 s on 8 vCPUs (AMD EPYC).", "r²SCAN+rVV10 single points that steer the search in the DFT code, 11 runs (85 atoms): 27 to 75 s each on one H100.", "search for sites and paths on the learned potential PET-OMat-S v1.0.0, corrected to the DFT points so far, 9 runs (85 atoms): 266 to 4,981 s each on 8 vCPUs (AMD EPYC, Intel Xeon).", "r²SCAN+rVV10 points that settle a minimum, and its search for lower states, in the DFT code, 8 runs (85 atoms): 78 to 338 s each on one H100.", "r²SCAN+rVV10 points that settle a saddle, and its search for lower states, in the DFT code, 19 runs (85 atoms): 87 to 446 s each on one H100.", "search for sites and paths on the learned potential PET-OMat-S v1.0.0, corrected to the DFT points so far, 3 runs (85 atoms): 1,233 to 6,676 s each on 16 vCPUs (AMD EPYC).", "r²SCAN+rVV10 single point of a clean slab, with the search for lower states, in the DFT code (84 atoms): 144 s on one H100.", "r²SCAN+rVV10 states of a free atom in the DFT code (1 atoms): 31 s on 8 vCPUs (AMD EPYC).", "r²SCAN+rVV10 single points for the adatom's vibrations in the DFT code, 3 runs (85 atoms): 65 to 86 s each on one H100.", "PBEsol relaxation of a bulk metal in the DFT code (1 atoms): 7 s on 8 vCPUs (AMD EPYC).", "PBEsol relaxation of a clean slab, 2 runs (84 atoms): 53 to 301 s each on 16 vCPUs (AMD EPYC).", "PBEsol single point of a clean slab, with the search for lower states, in the DFT code (84 atoms): 290 s on 16 vCPUs (AMD EPYC).", "PBEsol states of a free atom in the DFT code (1 atoms): 10 s on 8 vCPUs (AMD EPYC).", "PBEsol points that settle a saddle, and its search for lower states, in the DFT code, 5 runs (85 atoms): 79 to 138 s each on one H100.", "PBEsol points that settle a minimum, and its search for lower states, in the DFT code, 3 runs (85 atoms): 46 to 77 s each on one H100.", "search for sites and paths on the learned potential PET-OMAD-S v1.0.0, corrected to the DFT points so far, 8 runs (85 atoms): 145 to 555 s each on 8 vCPUs (Intel Xeon).", "PBEsol single points that steer the search in the DFT code, 4 runs (85 atoms): 14 to 25 s each on one H100.", "RPBE relaxation of a bulk metal in the DFT code (1 atoms): 7 s on 8 vCPUs (AMD EPYC).", "RPBE relaxation of a clean slab, 2 runs (84 atoms): 43 to 375 s each on 16 vCPUs (AMD EPYC).", "RPBE single point of a clean slab, with the search for lower states, in the DFT code (84 atoms): 322 s on 16 vCPUs (AMD EPYC).", "RPBE states of a free atom in the DFT code (1 atoms): 10 s on 8 vCPUs (AMD EPYC).", "RPBE points that settle a saddle, and its search for lower states, in the DFT code, 6 runs (85 atoms): 50 to 140 s each on one H100.", "RPBE points that settle a minimum, and its search for lower states, in the DFT code, 3 runs (85 atoms): 45 to 55 s each on one H100.", "RPBE single points that steer the search in the DFT code, 3 runs (85 atoms): 19 to 24 s each on one H100."]}